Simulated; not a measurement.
{"formula": "Ba6AgI5", "space_group": "C2/m", "property": "relaxed structure and formation energy", "method": {"name": "r²SCAN+rVV10", "program": "our DFT code"}, "notes": ["The values with spin–orbit coupling rest on a further run, with no atom moved and the spins started along c. All the others leave it out. In our tests on six compounds, our DFT code and VASP differed by 0.01 eV per atom on average in the coupling's effect on the formation energy.", "The hull is built from a list of measured and predicted phases of these elements, in the same method. Most of those were relaxed by a learned potential and then loosely by DFT, which in a few left the potential's cell as it was.", "In our tests the cohesive energies of 22 transition metals missed by 0.4 eV per atom on average, and a compound carries its elements' errors in proportion.", "The states at the Fermi level are averaged over about 0.1 eV.", "A label such as Ba1 counts that element's sites, in the structure's order.", "Our list of phases has no other structure of this formula, so none was compared.", "Without a U, r²SCAN+rVV10 can turn an insulating oxide or halide with moments into a metal.", "r²SCAN+rVV10 can give a metal moments that are too large, or that the real one lacks, and can choose the wrong order."], "structure": {"cell": {"a": 8.608, "b": 14.734, "c": 8.44, "beta": 109.44}, "sites": [["Ag", "2a", 0, 0, 0], ["Ba", "4i", 0.2323, 0, 0.7505], ["Ba", "8j", 0.2353, 0.1582, 0.2351], ["I", "2d", 0, 0.5, 0.5], ["I", "4g", 0, 0.3366, 0], ["I", "4h", 0, 0.179, 0.5]], "relaxed_in": "r²SCAN+rVV10", "before_relaxation": {"source": "a calculated one from the Alexandria database", "space_group": "C2/m", "cell": {"a": 8.799, "b": 15.036, "c": 8.532, "beta": 109.66}, "sites": [["Ag", "2a", 0, 0, 0], ["Ba", "4i", 0.2295, 0, 0.7491], ["Ba", "8j", 0.2332, 0.1568, 0.2344], ["I", "2d", 0, 0.5, 0.5], ["I", "4g", 0, 0.3368, 0], ["I", "4h", 0, 0.1824, 0.5]]}}, "values": {"formation_energy_eV_per_atom": -1.356, "energy_above_hull_meV_per_atom": 0, "cohesive_energy_eV_per_atom": 3.34, "band_gap_eV": 0.0, "states_at_fermi_level_per_eV_per_atom": 0.52, "unenhanced_sommerfeld_coefficient_mJ_per_K2_per_mol_of_atoms": 1.23, "density_g_per_cm3": 5.15, "volume_Å3_per_atom": 42.06, "magnetic_order": "antiferromagnetic", "kind_of_order_is_decided_in_this_method": true, "net_moment_μB_per_formula_unit": 0.0, "formation_energy_with_spin_orbit_eV_per_atom": -1.345, "band_gap_with_spin_orbit_eV": 0.0, "states_at_fermi_level_with_spin_orbit_per_eV_per_atom": 0.52, "dimensions_of_bonding": 3, "is_polar": false, "nearest_neighbours_Å": {"Ag–Ba": 3.29, "Ba–I": 3.48}, "neighbours": {"Ag": "6 Ba (4 at 3.29 and 2 at 3.35 Å) [octahedron]", "Ba1": "1 Ag at 3.35 Å and 5 I (2 at 3.51, 2 at 3.55 and 1 at 3.61 Å)", "Ba2": "1 Ag at 3.29 Å and 5 I at 3.48 to 3.54 Å", "I1": "6 Ba (4 at 3.50 and 2 at 3.61 Å)", "I2": "6 Ba (2 at 3.48, 2 at 3.50 and 2 at 3.51 Å)", "I3": "6 Ba (2 at 3.49, 2 at 3.54 and 2 at 3.55 Å)"}, "lowest_mixture_of_other_formulas": [{"formula": "BaI2", "space_group": "Pnma", "share_of_atoms": 0.562, "formation_energy_eV_per_atom": -2.096, "structure_is_from": "the Materials Project"}, {"formula": "Ba", "share_of_atoms": 0.229}, {"formula": "Ba2Ag2I", "space_group": "R-3m", "share_of_atoms": 0.208, "formation_energy_eV_per_atom": -0.83, "structure_is_from": "Alexandria"}], "energy_above_that_mixture_meV_per_atom": -4}, "notes_on_the_results": {"notes": ["DFT reaches this structure both by itself and after a learned potential has taken the relaxation's first steps. No distortion of lower symmetry was looked for, except any that an order of spins or orbitals brings, so the crystal may be unstable against one.", "Through its 5 I, each Ba shares edges with 8 Ba, and corners with 9 Ba (Ba–I–Ba 83 to 180°). That count leaves out Ag.", "The formation energy is relative to fcc Ag, bcc Ba and solid I₂."], "on_the_method": {"known_error": "On compounds with a large volume per atom in our tests, it missed measured formation enthalpies by 0.06 eV per atom and volumes by 1.7% on average. Its competing phases and elements may have used any of our builds. Put on one zero, their energies agreed within 0.13 meV per atom in nine of ten, but about one magnetic run in fifty ended in another state."}}, "run_times": {"relaxation_and_ground_state": ["The learned potential PET-MAD, first guess at the structure, which DFT may not use (12 atoms): 9 s on 4 vCPUs (AMD EPYC).", "Our DFT code, r²SCAN+rVV10 single point, 12 runs: from 8 s (12 atoms, 80 k-points, light settings) to 67 s (24 atoms, 40 k-points, spin-polarised, light settings) on 16 vCPUs (Intel Xeon), summing to 6.2 min.", "Our DFT code, r²SCAN+rVV10 relaxation, 4 runs (spin-polarised): from 21 s (12 atoms, 30 k-points, 4 steps) to 2.2 min (12 atoms, 80 k-points, 8 steps) on 16 vCPUs (Intel Xeon), summing to 5.4 min.", "Our DFT code, r²SCAN+rVV10 single point with band energies (24 atoms, 90 k-points, bands at 83 k-points, spin-polarised): 5.2 min on 16 vCPUs (Intel Xeon).", "Our DFT code, r²SCAN+rVV10 single point with density of states (24 atoms, 24 k-points, 192-point k-mesh for the density of states, spin-polarised): 90 s on 16 vCPUs (Intel Xeon).", "Our DFT code, r²SCAN+rVV10+SOC single point with density of states (24 atoms, 24 k-points, 192-point k-mesh for the density of states): 5.3 min on 16 vCPUs (Intel Xeon).", "Together these used 6.3 vCPU-hours."]}}